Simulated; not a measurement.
{"formula": "Zr4Cu2In5", "space_group": "P2/m", "property": "relaxed structure and formation energy", "method": {"name": "r²SCAN", "program": "dft", "known_error": "On alloys and other crystals with few anions or none in our tests, it missed measured formation enthalpies by 0.05 eV per atom and volumes by 1.5% on average. Its competing phases and elements may have used any of our builds. Put on one zero, their energies agreed within 0.13 meV per atom in nine of ten, but about one magnetic run in fifty ended in another state."}, "notes": ["A learned potential took the relaxation's first steps, and DFT finished it. No distortion of lower symmetry was looked for, except any that an order of spins or orbitals brings, so the crystal may be unstable against one.", "The hull is built from a list of measured and predicted phases of these elements, in the same method. Most of those were relaxed by a learned potential and then loosely by DFT, which in a few left the potential's cell as it was.", "In our tests the cohesive energies of 22 transition metals missed by 0.4 eV per atom on average, and a compound carries its elements' errors in proportion.", "The states at the Fermi level are averaged over about 0.1 eV.", "A label such as Zr1 counts that element's sites, in the structure's order.", "The formation energy is relative to ω-Zr (lower in r²SCAN than its usual form), fcc Cu and tetragonal In.", "Our list of phases has no other structure of this formula, so none was compared."], "structure": {"cell": {"a": 7.483, "b": 3.214, "c": 9.38, "beta": 94.53}, "sites": [["Zr", "2m", 0.2686, 0, 0.5573], ["Zr", "2m", 0.3252, 0, 0.1377], ["Cu", "2n", 0.4349, 0.5, 0.3699], ["In", "1b", 0, 0.5, 0], ["In", "2n", 0.0506, 0.5, 0.3201], ["In", "2n", 0.3271, 0.5, 0.8461]], "relaxed_in": "r²SCAN", "before_relaxation": {"source": "a calculated one from the Alexandria database", "space_group": "P2/m", "cell": {"a": 7.58, "b": 3.187, "c": 9.514, "beta": 94.4}, "sites": [["Zr", "2m", 0.2635, 0, 0.5573], ["Zr", "2m", 0.3262, 0, 0.1353], ["Cu", "2n", 0.4366, 0.5, 0.37], ["In", "1b", 0, 0.5, 0], ["In", "2n", 0.0529, 0.5, 0.3178], ["In", "2n", 0.3257, 0.5, 0.8449]]}}, "values": {"formation_energy_eV_per_atom": -0.34, "energy_above_hull_meV_per_atom": 35, "cohesive_energy_eV_per_atom": 4.21, "band_gap_eV": 0.0, "states_at_fermi_level_per_eV_per_atom": 0.68, "unenhanced_sommerfeld_coefficient_mJ_per_K2_per_mol_of_atoms": 1.6, "density_g_per_cm3": 7.87, "volume_Å3_per_atom": 20.44, "magnetic_order": "none", "dimensions_of_bonding": 3, "is_polar": false, "nearest_neighbours_Å": {"Cu–Cu": 2.56, "Zr–Cu": 2.75, "Cu–In": 2.8, "In–In": 2.94}, "neighbours": {"Zr1": "4 Cu (2 at 2.75 and 2 at 2.78 Å), 6 In (2 at 3.10, 2 at 3.15 and 2 at 3.17 Å) and 2 Zr at 3.21 Å", "Zr2": "2 Cu at 2.78 Å, 8 In at 3.05 to 3.21 Å and 2 Zr at 3.21 Å", "Cu": "3 Cu (1 at 2.56 and 2 at 3.21 Å), 6 Zr (2 at 2.75 and 4 at 2.78 Å) and 2 In at 2.80 and 2.88 Å", "In1": "6 In (2 at 2.94, 2 at 3.00 and 2 at 3.21 Å) and 4 Zr at 3.11 Å", "In2": "1 Cu at 2.88 Å, 5 In at 3.00 to 3.52 Å and 6 Zr (2 at 3.10, 2 at 3.17 and 2 at 3.21 Å)", "In3": "1 Cu at 2.80 Å, 4 In (1 at 2.94, 1 at 3.12 and 2 at 3.21 Å) and 6 Zr (2 at 3.05, 2 at 3.15 and 2 at 3.17 Å)"}, "lowest_mixture_of_other_formulas": [{"formula": "Zr2In3", "space_group": "P4/m", "share_of_atoms": 0.606, "formation_energy_eV_per_atom": -0.42, "structure_is_from": "Alexandria"}, {"formula": "Cu2ZrIn", "space_group": "Fm-3m", "share_of_atoms": 0.242, "formation_energy_eV_per_atom": -0.281, "structure_is_from": "the Materials Project"}, {"formula": "Zr2Cu2In", "space_group": "P4_2/mnm", "share_of_atoms": 0.151, "formation_energy_eV_per_atom": -0.344, "structure_is_from": "OQMD"}], "energy_above_that_mixture_meV_per_atom": 35}, "notes_on_the_results": {"notes": ["No lower state came from starting with parallel or opposed spins."]}, "run_times": {"relaxation_and_ground_state": ["The learned potential PET-MAD, first guess at the structure, which DFT may not use (11 atoms): 15 s on 4 vCPUs (AMD EPYC).", "r²SCAN single point, 6 runs (11 atoms): from 11 s (144 k-points, light settings) to 73 s (48 k-points, spin-polarised) on 4 vCPUs, summing to 3.3 min.", "r²SCAN single point, 7 runs (spin-polarised, light settings): from 8 s (11 atoms, 144 k-points) to 42 s (22 atoms, 72 k-points) on 16 vCPUs, summing to 2.2 min.", "r²SCAN relaxation (11 atoms, 168 k-points, 5 steps): 45 s on 4 vCPUs (Intel Xeon Platinum 8488C).", "r²SCAN single point with band energies (11 atoms, 192 k-points, bands at 289 k-points): 22 s on 4 vCPUs (AMD EPYC 9R45).", "Together these used 55 vCPU-minutes."]}}